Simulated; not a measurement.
{"formula": "Li2PuCl8", "space_group": "C2/m", "property": "effective masses", "method": {"name": "r²SCAN+rVV10 without spin–orbit coupling or phonons, as the bare bands' conductivity masses, averaged over each edge's carriers at 300 K", "program": "The DFT code and BoltzTraP2 26.3.1"}, "notes": ["A carrier's mass is the harmonic mean over directions.", "The distance to the next band is the least at one k-point, among the states within 0.1 eV of the edge.", "A density-of-states mass is that of one band with both spins which would hold as many carriers.", "The moments are held in their order, which a real crystal may have lost at 300 K. Another order, even of nearly the same energy, can halve or double a heavy mass.", "Values are capped at 50 mₑ. A heavier mass is only rough, and the interpolation's noise can make it far too light.", "In reality an actinide's 5f bands are much changed by spin–orbit coupling and by correlation, which are left out, so the figures for any edge that is made of them are only a rough guide.", "Coordinates of k are in the reciprocal axes of the conventional cell.", "The remaining notes are on the crystal's structure and ground state.", "A partly filled 5f shell has several states in r²SCAN, and a calculation can end in one that is up to 0.1 eV per atom above the lowest, with another gap and another ranking of the magnetic orders.", "r²SCAN puts the filled 5f levels of plutonium too high and the empty ones too low, so the real gap may be much wider than r²SCAN's, as it was by 1.5 to 2 eV in our tests of three dioxides.", "r²SCAN+rVV10 can choose the wrong magnetic order, or give one to a crystal that really has none."], "caution": "Some of these results are doubtful; see the notes after them.", "structure": {"cell": {"a": 10.314, "b": 9.919, "c": 6.589, "beta": 113.51}, "sites": [["Li", "4i", 0.1915, 0, 0.6637], ["Pu", "2a", 0, 0, 0], ["Cl", "4i", 0.2417, 0, 0.349], ["Cl", "4i", 0.4548, 0, 0.8331], ["Cl", "8j", 0.0942, 0.1734, 0.7975]], "relaxed_in": "r²SCAN+rVV10", "starting_structure": "a calculated one from the Alexandria database"}, "values": {"electron_mass_mₑ": 21, "electron_masses_by_direction_mₑ": {"at 11° from the normal to the ab plane": 8.2, "at 11° from a": "over 50", "along b": "over 50"}, "electron_mass_within_layers_mₑ": 14, "electron_density_of_states_mass_mₑ": 11, "effective_density_of_conduction_states_at_300_K_per_cm3": 9.8e+20, "conduction_bottom_at": "zone-boundary point k = (0, 0, 0.5)", "distance_to_the_next_conduction_band_of_its_spin_eV": 0.31, "distance_to_the_conduction_bottom_of_the_other_spin_eV": 0.97, "hole_mass_mₑ": 4.7, "hole_masses_by_direction_mₑ": {"at 11° from c": 1.8, "at 11° from the normal to the bc plane": 15, "along b": "over 50"}, "hole_mass_within_layers_mₑ": 3.2, "hole_density_of_states_mass_mₑ": 5.9, "effective_density_of_valence_states_at_300_K_per_cm3": 3.6e+20, "valence_top_at": "zone-boundary point k = (0.5, 0.5, 0)", "distance_to_the_next_valence_band_of_its_spin_eV": 0.11, "distance_to_the_valence_top_of_the_other_spin_eV": 0.52}, "ground_state": {"method": "r²SCAN+rVV10", "program": "dft", "energy_above_hull_meV_per_atom": 84, "magnetic_order": "ferromagnetic", "kind_of_order_is_decided_in_this_method": false}, "notes_on_the_results": {"notes": ["Electrons, whose edge lies at the zone-boundary point k = (0, 0, 0.5): 8.22 mₑ at 11° from the normal to the ab plane, 51 at 11° from a and 2400 along b, with a harmonic mean of 21.2. Within the layers the mass runs from 8.22 mₑ at 11° from the normal to the ab plane to 51 at 11° from a, with a harmonic mean of 14.2, or 14.1 with the heavier counted as 50. Their density-of-states mass, that of one band with both spins which would hold as many carriers as all their valleys do, is 11.5 mₑ. At the edge's own wavevector, the next band of its spin lies 0.36 eV higher. Among the states within 0.1 eV of the edge, that vertical distance falls to about 0.31 eV. The other spin's edge lies about 0.97 eV higher.", "Holes, whose edge lies at the zone-boundary point k = (0.5, 0.5, 0): 1.81 mₑ at 11° from c, 14.7 at 11° from the normal to the bc plane and 69 along b, with a harmonic mean of 4.72. Within the layers the mass runs from 1.81 mₑ at 11° from c to 14.7 at 11° from the normal to the bc plane, with a harmonic mean of 3.22. Their density-of-states mass, that of one band with both spins which would hold as many carriers as all their valleys do, is 5.88 mₑ. At the edge's own wavevector, the next band of its spin lies 0.37 eV lower. Among the states within 0.1 eV of the edge, that vertical distance falls to about 0.11 eV. The other spin's edge lies about 0.52 eV lower.", "HSE06 puts the valence top at zone-boundary point k = (0, 0, 0.5), so the holes' masses may differ from these.", "The gap of these bands, 1.15 eV, is well under HSE06's, 2.57, so their edges may be other states than the real ones, or have other shapes.", "The remaining notes are on the crystal's structure and ground state.", "The ground state's moments on plutonium are the spins alone, without the orbital moments that spin–orbit coupling brings. The real moments on plutonium, and their order, may be quite different, or they may vanish.", "The magnetic order is undecided, since the lowest states are too close to rank with confidence."], "on_the_method": {"known_error": "We have no test on magnets or on bands as narrow as its electrons' and holes', whose masses depend strongly on the functional, and whose real carriers often hop as small polarons."}}, "run_times": {"this_property": ["r²SCAN+rVV10 single point with band energies, 5 runs (11 atoms, 120 k-points, spin-polarised): from 39 s (bands at 54 k-points) to 82 s (bands at 267 k-points) on 16 vCPUs (Intel Xeon), summing to 5.2 min.", "BoltzTraP2, band interpolation and Boltzmann transport (11 atoms, 5 bands, 578 irreducible k-points): 4 s on 4 vCPUs (AMD EPYC).", "Together these used 83 vCPU-minutes."]}}